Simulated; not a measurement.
{"formula": "BaNiAuGa2", "space_group": "P4/nmm", "property": "electric field gradients and quadrupole couplings", "method": {"name": "r²SCAN", "program": "our DFT code", "known_error": "These runs use's own PAW data, which differ from the ground state's."}, "notes": ["The gradients are for atoms at rest. Vzz is the tensor's principal value of largest size. A coupling is the size of eQVzz/h, for the isotope's tabulated quadrupole moment Q (Stone, IAEA, INDC(NDS)-0833, 2021). A site's number counts its element's sites in the structure's order.", "Spin–orbit coupling is left out, which can move the gradients at and beside Au. In our tests it moved some heavy elements' by next to nothing, and Bi's in Bi₂Se₃ by over half."], "caution": "Some of these results are doubtful; see the notes after them.", "structure": {"origin_choice": 2, "cell": {"a": 4.442, "c": 10.715}, "sites": [["Ba", "2c", 0.25, 0.25, 0.2359], ["Ni", "2a", 0.75, 0.25, 0], ["Au", "2c", 0.25, 0.25, 0.6346], ["Ga", "2b", 0.75, 0.25, 0.5], ["Ga", "2c", 0.25, 0.25, 0.9089]], "relaxed_in": "r²SCAN", "starting_structure": "a calculated one from the Open Quantum Materials Database"}, "values": {"sites": {"Ba": {"Vzz_1e21_V_per_m2": -0.95, "asymmetry": 0.0, "isotope": "137Ba", "quadrupole_coupling_size_MHz": 5.44, "highest_NQR_line_MHz": 2.72}, "Ni": {"Vzz_1e21_V_per_m2": 1.66, "asymmetry": 0.0, "isotope": "61Ni", "quadrupole_coupling_size_MHz": 6.5, "highest_NQR_line_MHz": 3.25}, "Au": {"Vzz_1e21_V_per_m2": -2.0, "asymmetry": 0.0, "Vzz_axis": "along c (towards a neighbouring Ga)", "isotope": "197Au", "quadrupole_coupling_size_MHz": 26.5, "highest_NQR_line_MHz": 13.3}, "Ga1": {"Vzz_1e21_V_per_m2": -3.7, "asymmetry": 0.0, "isotope": "69Ga", "quadrupole_coupling_size_MHz": 15.3, "highest_NQR_line_MHz": 7.66}, "Ga2": {"Vzz_1e21_V_per_m2": 3.55, "asymmetry": 0.0, "isotope": "69Ga", "quadrupole_coupling_size_MHz": 14.7, "highest_NQR_line_MHz": 7.34}}}, "ground_state": {"method": "r²SCAN", "program": "our DFT code", "energy_above_hull_meV_per_atom": 124, "magnetic_order": "none"}, "notes_on_the_results": {"notes": ["At Au, a coarser mesh of k-points changes the gradient by 8%.", "By Löwdin's projections in our DFT code, Au's d orbitals hold 9.58 electrons, and dxy + dx²−y² − (dxz + dyz)/2 − dz² is −0.03, with z along the axis of Vzz. These counts move charge from anions to cations, so they compare only between sites with like neighbours, and to about 0.03 electron. A positive imbalance makes Vzz more positive, but uneven p orbitals, which aren't counted, often outweigh it.", "The gradient at Au is less sure than the known error says. Those of linear gold(I) were 11 to 38% too small, and those of square-planar gold(III) up to 1.9 mm/s off, most of all where the measured one is near zero.", "The gradient at Ni is less sure than the known error says. In our repeats of gradients over 0.3 × 10²¹ V/m² that passed our other checks, our DFT code's and VASP's sizes differed by over a quarter at 17 of 48 sites of Ni, against 4% of the sites of most other elements.", "At Ba, Ni, Ga1 and Ga2, a coarser mesh of k-points may change the gradient by up to a quarter, or by 0.04 × 10²¹ V/m² where it is small."]}, "run_times": {"this_property": ["Our DFT code, r²SCAN single point with electric field gradients (10 atoms, 1,960 k-points): 2.7 min on 4 vCPUs (Intel Xeon).", "Our DFT code, r²SCAN single point with electric field gradients on a coarser k-mesh as a check (10 atoms, 864 k-points): 25 s on 4 vCPUs (Intel Xeon).", "Our DFT code, r²SCAN single point (10 atoms, 432 k-points): 83 s on 4 vCPUs (Intel Xeon).", "Together these used 18 vCPU-minutes."]}}